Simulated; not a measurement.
{"material": "amorphous SiO₂/largely crystalline HfO₂ with an oxide layer of Sm", "family": "dipole layers between amorphous silica and largely crystalline hafnia", "design": {"dopant": "Sm", "codopant": null, "share": 50}, "added_cations_1e14_per_cm2": {"Sm": 7.26}, "method": "Learned potentials made this structure. NEP89 quenched the two films, and PET-MAD relaxed them, and then, with every mass set to 25 u, melted the middle of the stack at 5000 K, held it at 3200 K for 4.5 ps, cooled it to 1400 K in 9 ps and then to 100 K, and relaxed it. r²SCAN in our DFT code at 500 eV (PAW, Γ point, dipole correction) then relaxed it for up to 12 steps, towards 0.12 eV/Å. Atoms tagged 0 stayed where the potentials put them, and those tagged 2 moved as one body. The undoped stacks' and crystalline oxides' values were calculated beforehand in our DFT code, with the same PAW files. A threshold shift is the vacuum step of a blank, which is the same stack with a layer of HfO₂, less this stack's. The learned potential is poor for open 4f shells, so it melted Y in place of Sm, and only the DFT relaxation tells the two apart. There Sm is trivalent, with its 4f electrons held in the core, so their levels are left out of the gap.", "check_against_measurements": "This method missed its check: for six elements, differences between mean shifts were 0.32 V off, where 0.25 was allowed and predicting no change gives 0.44. That supports a large change's direction, and not its size. The other quantities are unchecked. No measured shift was compared for Sm.", "limits": "There is no silicon channel, gate metal or fixed charge, and the layer was put at the interface by hand. The potentials have no explicit long-range electrostatics. PET-MAD's energies favour large dipoles more than r²SCAN's do, so it probably exaggerates differences between layers. The slab's free faces can set its gap. The melt's height is fixed by an assumed volume for each oxide, which the added thickness mostly repeats.", "note": "This is one small glass. Its step scatters from glass to glass by 0.6 to 1.2 V, depending on the layer, so only the mean of many is a prediction. A state's shares are as our DFT code divides it among the atoms, and another division would give other shares.", "caution": "Some of these results are doubtful; see the notes after them.", "zero_of_the_shifts": "The blank only adds HfO₂ to HfO₂, which should shift nothing, yet its vacuum step lies 0.26 ± 0.05 V from that of the stack with no layer, for an unknown cause. So the zero of these shifts is unsure by about that much, and those from the blank were mostly more negative than the measured ones.", "threshold_shift_of_all_cells_V": {"mean": -0.612, "standard_error": 0.08, "cells": 127, "mean_from_the_stack_with_no_layer": -0.344}, "r2SCAN": {"vacuum_step_hafnia_less_silica_eV": 2.052, "slab_gap_eV": 0.988, "highest_filled_state_shares": {"Si": 0.0, "O": 0.95, "Hf": 0.05, "Sm": 0.0}, "lowest_empty_state_shares": {"Si": 0.49, "O": 0.51, "Hf": 0.0, "Sm": 0.0}, "threshold_shift_V": -3.448, "largest_force_left_eV_per_angstrom": 0.062, "dopants": {"Sm": {"effective_coordination_number": 5.39, "oxygen_bond_angstrom": 2.338, "share_of_its_oxygens_on_Si": 0.39, "share_of_its_oxygens_on_Hf": 0.61}}, "Si_O_Si_bridges": 43, "oxygens_on_one_Si": 9, "O_O_bonds": 0}, "structure_from_the_learned_potentials": {"cell_angstrom": [10.5, 10.5, 29.0], "elements": "Si O O Si O O O O O O O O O O Si O O O O Si O Si O Si O O O Si O O Si O Si Si O O O O O Si O O Si Si Si Si Si O O O O O O Si Si O O O Si Si Si Si O O O O O O Si Si O O O O Hf O O Hf Hf O O Hf O O O O O Hf Hf O O Hf Hf O O Hf O O O O O Hf O O O Hf Hf Hf O O Hf O O O Hf O O O O O O O O Hf O Hf Hf Hf Hf O O O O O O O O Hf Hf Hf Hf O O O O O O O Sm Sm O O Sm O O O O O Sm Sm O Sm Sm Sm", "tags": "10011111001101001000000010101101100110010001010000011001001111001111100122122122222111111222112121112121222112121222112211221121211122121222111111111111111111111111", "positions_angstrom": [[6.157, 5.764, 9.618], [6.033, 1.217, 6.197], [3.886, 8.082, 8.513], [4.085, 5.566, 11.891], [1.906, 2.467, 12.542], [3.894, 7.231, 11.805], [9.768, 0.172, 10.191], [7.604, 5.091, 9.913], [4.447, 2.524, 7.923], [1.002, 2.716, 5.16], [3.038, 4.352, 11.419], [8.787, 5.036, 12.352], [8.086, 0.843, 7.883], [1.499, 7.666, 9.642], [3.244, 1.565, 8.453], [6.092, 9.52, 7.729], [10.344, 3.193, 13.783], [9.304, 9.105, 7.932], [6.905, 5.936, 5.925], [1.547, 9.244, 5.764], [5.449, 5.414, 8.176], [9.769, 4.477, 8.393], [0.288, 3.91, 7.292], [2.596, 6.413, 5.887], [6.293, 0.673, 13.69], [10.462, 9.365, 5.485], [7.696, 9.529, 10.018], [6.982, 0.121, 6.899], [8.752, 9.342, 12.719], [5.274, 5.257, 10.849], [2.14, 1.703, 5.775], [1.366, 1.225, 14.888], [6.493, 8.697, 10.621], [4.805, 9.402, 8.7], [7.857, 9.764, 5.831], [9.943, 4.266, 9.923], [6.24, 8.435, 12.201], [8.753, 5.523, 7.702], [1.642, 5.239, 5.289], [3.085, 2.679, 11.447], [5.622, 3.816, 6.024], [9.032, 7.354, 5.868], [8.516, 5.862, 6.138], [9.834, 10.061, 11.774], [4.952, 2.414, 6.373], [0.705, 1.848, 13.56], [9.152, 8.893, 6.296], [4.192, 6.049, 5.867], [2.104, 0.169, 5.223], [2.278, 7.878, 5.182], [9.487, 4.816, 5.277], [2.82, 2.07, 9.946], [4.05, 9.881, 12.867], [5.515, 5.344, 6.54], [2.284, 7.912, 8.264], [5.18, 9.58, 10.245], [2.138, 6.531, 7.442], [2.01, 1.713, 7.411], [8.75, 10.215, 9.0], [0.63, 7.383, 10.99], [4.658, 8.339, 12.742], [8.925, 5.366, 10.85], [3.814, 0.082, 8.291], [1.738, 9.137, 7.367], [9.66, 6.785, 10.476], [10.493, 0.744, 12.636], [6.412, 7.351, 9.737], [4.424, 1.946, 12.021], [4.759, 0.899, 13.248], [0.465, 4.179, 5.702], [3.65, 2.209, 5.425], [4.014, 1.351, 14.622], [7.289, 10.075, 23.774], [2.042, 3.064, 23.791], [7.42, 8.234, 19.68], [2.042, 10.069, 23.779], [4.485, 6.561, 23.84], [4.93, 10.126, 18.288], [5.914, 3.064, 22.3], [9.729, 3.068, 23.837], [7.289, 3.072, 23.767], [0.669, 10.07, 22.307], [9.731, 6.571, 23.831], [3.926, 4.816, 19.58], [4.489, 2.926, 16.669], [5.614, 10.022, 16.208], [0.93, 3.024, 20.2], [9.852, 3.08, 17.9], [7.402, 4.915, 19.7], [2.041, 6.571, 23.79], [4.485, 3.059, 23.835], [0.671, 3.071, 22.316], [1.882, 4.82, 19.591], [8.443, 6.56, 19.343], [10.054, 4.819, 22.022], [4.722, 3.132, 18.703], [2.078, 8.317, 21.827], [1.08, 10.109, 19.972], [8.609, 9.809, 19.318], [6.123, 1.458, 18.076], [7.326, 8.319, 21.822], [1.785, 8.194, 19.496], [10.052, 8.32, 22.016], [1.796, 8.208, 15.178], [2.081, 4.822, 21.834], [8.584, 8.32, 23.404], [3.333, 1.312, 23.412], [7.54, 1.272, 19.522], [0.925, 6.529, 20.281], [7.327, 4.827, 21.818], [1.982, 1.399, 19.517], [4.484, 10.062, 23.838], [0.683, 8.223, 17.854], [9.73, 10.07, 23.83], [8.58, 1.319, 23.401], [7.324, 1.32, 21.816], [3.188, 0.287, 17.167], [6.087, 8.229, 18.195], [10.053, 1.322, 22.017], [4.798, 1.312, 22.016], [6.155, 10.148, 20.086], [6.0, 6.574, 20.242], [4.803, 4.816, 22.025], [3.333, 8.311, 23.413], [6.157, 3.009, 20.212], [4.701, 6.561, 18.536], [8.581, 4.819, 23.404], [5.483, 5.78, 14.998], [5.915, 10.065, 22.305], [2.612, 6.481, 18.435], [8.901, 3.641, 16.36], [3.717, 8.614, 19.033], [2.077, 1.324, 21.828], [4.801, 8.313, 22.022], [10.48, 6.061, 14.788], [7.291, 6.57, 23.783], [3.948, 1.248, 19.468], [0.672, 6.57, 22.313], [5.92, 6.566, 22.31], [3.336, 4.812, 23.418], [2.559, 2.322, 16.341], [2.086, 4.125, 15.552], [2.638, 3.095, 18.316], [6.076, 4.832, 18.215], [1.181, 6.442, 12.143], [0.516, 4.79, 18.033], [9.098, 9.205, 15.606], [6.455, 4.021, 14.908], [8.58, 4.738, 14.576], [6.142, 1.928, 15.803], [0.475, 8.854, 11.705], [8.606, 3.268, 19.492], [3.434, 9.65, 15.362], [4.856, 7.933, 14.281], [7.241, 6.708, 14.768], [4.451, 6.329, 16.554], [4.192, 5.292, 13.462], [0.811, 1.542, 17.678], [10.444, 8.166, 14.154], [9.954, 10.052, 17.537], [8.691, 1.329, 17.839], [1.405, 4.743, 13.581], [1.382, 6.34, 16.636], [7.13, 9.031, 14.646]]}, "structure_after_r2SCAN": {"cell_angstrom": [10.5, 10.5, 29.0], "elements": "Si O O Si O O O O O O O O O O Si O O O O Si O Si O Si O O O Si O O Si O Si Si O O O O O Si O O Si Si Si Si Si O O O O O O Si Si O O O Si Si Si Si O O O O O O Si Si O O O O Hf O O Hf Hf O O Hf O O O O O Hf Hf O O Hf Hf O O Hf O O O O O Hf O O O Hf Hf Hf O O Hf O O O Hf O O O O O O O O Hf O Hf Hf Hf Hf O O O O O O O O Hf Hf Hf Hf O O O O O O O Sm Sm O O Sm O O O O O Sm Sm O Sm Sm Sm", "tags": "10011111001101001000000010101101100110010001010000011001001111001111100122122122222111111222112121112121222112121222112211221121211122121222111111111111111111111111", "positions_angstrom": [[6.127, 5.753, 9.639], [6.033, 1.217, 6.197], [3.886, 8.082, 8.513], [3.913, 5.58, 11.779], [1.846, 2.387, 12.472], [3.791, 7.25, 11.653], [9.732, 0.25, 10.142], [7.547, 5.024, 9.941], [4.447, 2.524, 7.923], [1.002, 2.716, 5.16], [2.939, 4.313, 11.263], [8.927, 4.994, 12.32], [8.086, 0.843, 7.883], [1.451, 7.672, 9.582], [3.244, 1.565, 8.453], [6.092, 9.52, 7.729], [10.255, 2.97, 13.798], [9.304, 9.105, 7.932], [6.905, 5.936, 5.925], [1.547, 9.244, 5.764], [5.449, 5.414, 8.176], [9.769, 4.477, 8.393], [0.288, 3.91, 7.292], [2.596, 6.413, 5.887], [6.265, 0.693, 13.595], [10.462, 9.365, 5.485], [7.694, 9.49, 9.958], [6.982, 0.121, 6.899], [8.581, 9.374, 12.537], [5.188, 5.267, 10.827], [2.14, 1.703, 5.775], [1.393, 1.02, 14.81], [6.511, 8.668, 10.624], [4.805, 9.402, 8.7], [7.857, 9.764, 5.831], [9.885, 4.152, 9.899], [6.17, 8.332, 12.163], [8.753, 5.523, 7.702], [1.642, 5.239, 5.289], [3.033, 2.654, 11.407], [5.622, 3.816, 6.024], [9.032, 7.354, 5.868], [8.516, 5.862, 6.138], [9.746, 10.045, 11.691], [4.952, 2.414, 6.373], [0.695, 1.7, 13.536], [9.152, 8.893, 6.296], [4.192, 6.049, 5.867], [2.104, 0.169, 5.223], [2.278, 7.878, 5.182], [9.487, 4.816, 5.277], [2.762, 2.023, 9.916], [4.045, 9.892, 12.735], [5.515, 5.344, 6.54], [2.284, 7.912, 8.264], [5.214, 9.577, 10.226], [2.138, 6.531, 7.442], [2.01, 1.713, 7.411], [8.737, 10.224, 8.988], [0.548, 7.344, 10.882], [4.561, 8.323, 12.634], [8.91, 5.292, 10.81], [3.814, 0.082, 8.291], [1.738, 9.137, 7.367], [9.622, 6.688, 10.314], [10.526, 0.585, 12.604], [6.436, 7.331, 9.706], [4.406, 1.976, 11.941], [4.735, 0.925, 13.183], [0.465, 4.179, 5.702], [3.65, 2.209, 5.425], [3.932, 1.363, 14.501], [7.194, 9.956, 23.635], [1.946, 2.945, 23.652], [7.312, 8.123, 19.553], [1.947, 9.949, 23.64], [4.39, 6.442, 23.701], [4.833, 10.044, 18.198], [5.819, 2.945, 22.161], [9.634, 2.949, 23.698], [7.194, 2.952, 23.628], [0.574, 9.95, 22.169], [9.636, 6.452, 23.692], [3.841, 4.682, 19.477], [4.469, 2.855, 16.579], [5.494, 9.976, 16.13], [0.826, 2.901, 20.054], [9.714, 2.978, 17.752], [7.31, 4.824, 19.58], [1.946, 6.452, 23.651], [4.39, 2.94, 23.696], [0.576, 2.951, 22.178], [1.78, 4.698, 19.487], [8.336, 6.46, 19.191], [9.959, 4.7, 21.883], [4.644, 3.023, 18.613], [1.982, 8.197, 21.689], [0.974, 10.004, 19.763], [8.508, 9.7, 19.262], [6.033, 1.357, 18.013], [7.231, 8.199, 21.684], [1.718, 8.066, 19.404], [9.957, 8.201, 21.877], [1.721, 8.098, 14.958], [1.986, 4.702, 21.696], [8.489, 8.2, 23.266], [3.238, 1.192, 23.274], [7.443, 1.16, 19.449], [0.791, 6.401, 20.132], [7.232, 4.707, 21.68], [1.904, 1.294, 19.391], [4.389, 9.942, 23.699], [0.728, 8.089, 17.695], [9.635, 9.95, 23.692], [8.485, 1.2, 23.263], [7.229, 1.2, 21.677], [3.059, 0.27, 17.123], [5.995, 8.101, 18.032], [9.958, 1.203, 21.879], [4.703, 1.193, 21.877], [6.051, 10.021, 19.95], [5.899, 6.472, 20.102], [4.708, 4.696, 21.886], [3.238, 8.192, 23.274], [6.095, 2.918, 20.081], [4.624, 6.448, 18.432], [8.486, 4.7, 23.266], [5.266, 5.774, 14.878], [5.82, 9.946, 22.166], [2.563, 6.373, 18.441], [8.486, 3.34, 16.252], [3.633, 8.533, 18.905], [1.982, 1.204, 21.689], [4.706, 8.194, 21.883], [10.374, 5.964, 14.729], [7.196, 6.451, 23.645], [3.868, 1.152, 19.389], [0.577, 6.45, 22.174], [5.825, 6.446, 22.171], [3.241, 4.693, 23.279], [2.552, 2.262, 16.256], [2.058, 4.012, 15.393], [2.579, 2.98, 18.202], [5.982, 4.762, 18.062], [1.153, 6.404, 11.984], [0.446, 4.626, 17.841], [9.016, 9.166, 15.532], [6.222, 4.052, 14.696], [8.413, 4.728, 14.573], [6.337, 1.992, 15.795], [0.316, 8.794, 11.557], [8.532, 3.211, 19.352], [3.259, 9.666, 15.238], [4.674, 7.861, 14.158], [7.051, 6.673, 14.734], [4.162, 6.224, 16.426], [3.958, 5.294, 13.341], [0.697, 1.521, 17.528], [10.295, 8.09, 14.056], [9.96, 9.958, 17.51], [8.58, 1.226, 17.776], [1.241, 4.64, 13.439], [1.537, 6.226, 16.474], [6.98, 9.021, 14.662]]}, "notes_on_the_results": {"known_limit": "Where our DFT code holds a lanthanide's 4f shell in the core, it uses pslibrary's PAW files with an added f projector. That projector was set by agreement with VASP, so a repeat in VASP isn't wholly independent. "}, "run_times": ["melt and quench of 2 cells with the learned potential PET-MAD, 64 runs (164 atoms): 2,172 to 5,386 s each on 4 vCPUs (AMD EPYC, Intel Xeon).", "r²SCAN relaxation in our DFT code, 128 runs (164 atoms): 154 to 1,190 s each on 16 vCPUs (AMD EPYC, Intel Xeon).", "HSE06 single point in our DFT code, 4 runs (164 atoms): 457 to 624 s each on 16 vCPUs (AMD EPYC)."]}